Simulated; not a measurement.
{"material": "amorphous SiO₂/largely crystalline HfO₂ with an oxide layer of 75% Sn and 25% Tc", "family": "dipole layers between amorphous silica and largely crystalline hafnia", "design": {"dopant": "Tc", "codopant": "Sn", "share": 75}, "added_cations_1e14_per_cm2": {"Sn": 5.44, "Tc": 1.81}, "method": "Learned potentials made this structure. NEP89 quenched the two films, and PET-MAD relaxed them, and then, with every mass set to 25 u, melted the middle of the stack at 5000 K, held it at 3200 K for 4.5 ps, cooled it to 1400 K in 9 ps and then to 100 K, and relaxed it. r²SCAN at 500 eV (PAW, Γ point, dipole correction) then relaxed it for up to 12 steps, towards 0.12 eV/Å. Atoms tagged 0 stayed where the potentials put them, and those tagged 2 moved as one body. The undoped stacks' and crystalline oxides' values were calculated beforehand in the DFT code, with the same PAW files. A threshold shift is the vacuum step of a blank, which is the same stack with a layer of HfO₂, less this stack's. In trials with Tc alone, no chain of bonds joined the silica to the hafnia in 8 of 11 cells. The shift of such a cell is that of two separate faces with the oxide between them, and not of a bonded gate stack.", "check_against_measurements": "This method missed its check: for six elements, differences between mean shifts were 0.32 V off, where 0.25 was allowed and predicting no change gives 0.44. That supports a large change's direction, and not its size. The other quantities are unchecked. No measured shift was compared for Sn. No measured shift was compared for Tc.", "limits": "There is no silicon channel, gate metal or fixed charge, and the layer was put at the interface by hand. The potentials have no explicit long-range electrostatics. PET-MAD's energies favour large dipoles more than r²SCAN's do, so it probably exaggerates differences between layers. The slab's free faces can set its gap. The melt's height is fixed by an assumed volume for each oxide, which the added thickness mostly repeats.", "note": "This is one small glass. Its step scatters from glass to glass by 0.6 to 1.2 V, depending on the layer, so only the mean of many is a prediction. A state's shares are as the DFT code divides it among the atoms, and another division would give other shares.", "zero_of_the_shifts": "The blank only adds HfO₂ to HfO₂, which should shift nothing, yet its vacuum step lies 0.26 ± 0.05 V from that of the stack with no layer, for an unknown cause. So the zero of these shifts is unsure by about that much, and those from the blank were mostly more negative than the measured ones.", "threshold_shift_of_all_cells_V": {"mean": 0.016, "standard_error": 0.079, "cells": 110, "mean_from_the_stack_with_no_layer": 0.303}, "r2SCAN": {"vacuum_step_hafnia_less_silica_eV": -2.4, "slab_gap_eV": 0.576, "highest_filled_state_shares": {"O": 0.96, "Si": 0.0, "Hf": 0.03, "Sn": 0.02, "Tc": 0.0}, "lowest_empty_state_shares": {"O": 0.49, "Si": 0.0, "Hf": 0.03, "Sn": 0.01, "Tc": 0.47}, "threshold_shift_V": 0.841, "largest_force_left_eV_per_angstrom": 0.119, "dopants": {"Sn": {"effective_coordination_number": 4.35, "oxygen_bond_angstrom": 1.99, "share_of_its_oxygens_on_Si": 0.36, "share_of_its_oxygens_on_Hf": 0.6}, "Tc": {"effective_coordination_number": 4.19, "oxygen_bond_angstrom": 1.754, "share_of_its_oxygens_on_Si": 0.0, "share_of_its_oxygens_on_Hf": 0.67}}, "Si_O_Si_bridges": 42, "oxygens_on_one_Si": 12, "O_O_bonds": 0}, "structure_from_the_learned_potentials": {"cell_angstrom": [10.5, 10.5, 30.0], "elements": "O O Si O O O O Si Si O O Si O O O Si O O Si Si Si O O Si O O O Si O O Si Si O O O O O Si Si O O O Si Si O O Si O O Si O O O O O O O O O Si O Si Si O O O O Si Si O O Si O Hf O Hf O Hf Hf O O Hf Hf O O O O Hf O O O O O O O Hf O Hf O Hf O Hf O O Hf O O Hf O O O Hf O Hf O O O O O Hf O O O Hf O O O O Hf Hf O Hf Hf Hf O O O Hf O O O O O Hf Sn O O Sn O O O O Sn O O Tc O Sn O O O O O Sn O O Tc O Sn O O", "tags": "011101000101001110010010000011001100010010101110111010100001101011110111112211121121222211222112111112122111222222221111121112121221121222211222111111111111111111111111111", "positions_angstrom": [[2.293, 9.936, 7.179], [6.795, 0.138, 10.638], [4.933, 7.652, 11.867], [2.718, 5.605, 10.65], [10.026, 10.475, 7.384], [9.486, 6.325, 12.172], [7.614, 9.796, 6.075], [3.198, 8.731, 6.584], [0.568, 2.601, 8.652], [4.143, 1.061, 12.287], [9.346, 1.275, 5.287], [3.567, 10.457, 11.274], [1.461, 1.271, 8.66], [9.196, 4.045, 5.419], [5.856, 3.11, 11.877], [6.63, 6.47, 9.75], [5.227, 6.966, 10.42], [6.15, 9.936, 8.231], [1.002, 10.329, 8.078], [7.121, 4.089, 11.776], [3.392, 6.002, 7.461], [3.493, 7.612, 7.737], [9.708, 4.707, 14.732], [0.441, 7.893, 5.784], [5.853, 1.203, 6.269], [0.282, 7.858, 7.426], [1.754, 5.787, 7.527], [6.083, 5.442, 6.726], [7.716, 7.674, 10.061], [4.228, 0.34, 9.823], [0.398, 6.431, 8.236], [9.341, 2.633, 6.208], [7.079, 5.053, 10.453], [3.554, 3.219, 10.904], [2.081, 8.043, 5.512], [0.166, 2.857, 7.11], [4.703, 9.292, 6.103], [2.994, 4.267, 9.794], [6.062, 10.117, 6.614], [10.09, 9.16, 5.203], [6.335, 8.012, 12.574], [6.029, 2.026, 8.73], [2.559, 6.097, 12.187], [9.2, 10.286, 5.979], [0.764, 9.477, 9.421], [1.598, 3.717, 9.209], [0.47, 10.051, 10.902], [9.614, 5.577, 7.64], [9.873, 0.709, 11.161], [4.358, 2.676, 12.252], [9.815, 2.708, 9.645], [6.267, 6.156, 8.169], [3.984, 6.651, 12.723], [4.55, 5.86, 6.259], [1.931, 10.444, 11.463], [10.116, 6.56, 5.272], [7.469, 5.895, 5.953], [5.995, 3.833, 6.73], [8.076, 2.392, 7.188], [5.811, 0.514, 9.408], [8.308, 7.604, 15.002], [9.087, 5.544, 6.064], [9.712, 2.349, 11.227], [3.85, 4.76, 8.43], [10.023, 8.765, 11.423], [1.475, 7.305, 12.043], [4.059, 8.99, 11.661], [0.031, 7.18, 11.332], [6.465, 2.39, 7.212], [8.353, 3.025, 11.725], [0.229, 6.626, 9.812], [6.638, 4.758, 17.988], [6.341, 4.561, 21.25], [7.868, 0.46, 20.433], [4.594, 0.466, 22.788], [8.086, 1.728, 24.366], [7.827, 0.973, 15.69], [1.249, 5.613, 20.618], [3.497, 2.439, 15.636], [6.332, 2.879, 24.795], [2.831, 9.648, 21.018], [7.946, 5.675, 20.745], [9.832, 4.314, 23.264], [0.858, 4.41, 19.043], [4.593, 5.716, 22.782], [9.839, 0.438, 24.741], [1.083, 0.472, 22.783], [4.588, 6.976, 24.364], [9.146, 7.354, 20.657], [10.156, 9.877, 15.93], [9.842, 8.129, 24.793], [8.089, 8.444, 22.98], [4.591, 8.443, 22.975], [3.055, 1.742, 20.533], [4.011, 3.063, 13.782], [4.587, 1.728, 24.367], [9.802, 10.02, 20.985], [9.471, 3.046, 19.462], [3.631, 10.402, 18.707], [8.329, 9.648, 15.173], [5.093, 1.161, 16.425], [1.084, 1.729, 24.365], [7.138, 4.986, 13.124], [1.083, 3.196, 22.974], [1.085, 6.979, 24.36], [6.861, 6.226, 17.318], [8.264, 9.898, 13.24], [4.729, 5.647, 20.533], [6.343, 0.438, 24.738], [4.586, 3.19, 22.972], [2.835, 5.686, 24.726], [9.839, 9.566, 23.267], [8.082, 5.722, 22.783], [2.834, 4.309, 23.261], [8.083, 3.195, 22.976], [1.078, 5.719, 22.78], [6.444, 6.912, 20.099], [6.701, 3.499, 17.015], [8.024, 4.598, 18.99], [1.168, 0.496, 20.582], [3.357, 3.163, 17.489], [2.836, 8.126, 24.792], [8.657, 1.5, 18.446], [4.556, 0.417, 20.417], [9.822, 4.735, 21.091], [6.337, 5.687, 24.74], [1.196, 1.473, 18.316], [6.336, 8.128, 24.797], [2.767, 8.382, 19.178], [6.342, 9.562, 23.269], [8.094, 0.471, 22.785], [2.318, 2.994, 19.079], [4.345, 9.794, 16.847], [6.335, 4.313, 23.266], [5.243, 4.796, 18.839], [9.834, 2.88, 24.793], [2.836, 0.437, 24.734], [8.088, 6.976, 24.368], [2.835, 2.878, 24.792], [2.781, 6.48, 17.89], [8.071, 9.226, 19.119], [1.088, 8.446, 22.97], [9.833, 5.688, 24.736], [2.839, 9.562, 23.267], [6.908, 1.535, 17.298], [0.747, 9.639, 18.983], [2.897, 4.414, 20.908], [0.69, 3.787, 13.893], [1.549, 2.729, 15.257], [8.264, 2.334, 20.773], [4.245, 7.964, 15.696], [1.618, 6.861, 15.34], [7.675, 9.099, 11.548], [6.253, 9.949, 21.182], [0.471, 2.29, 20.547], [3.07, 6.711, 16.167], [0.949, 7.425, 19.818], [8.553, 6.056, 13.921], [6.514, 9.339, 16.78], [2.828, 0.486, 15.869], [9.613, 7.641, 17.879], [0.398, 2.843, 12.198], [6.132, 1.066, 19.228], [6.64, 7.954, 18.261], [3.177, 6.897, 20.536], [2.029, 5.001, 13.199], [9.828, 8.362, 19.356], [3.722, 5.225, 15.68], [1.17, 0.002, 16.927], [2.363, 8.858, 17.173], [4.708, 8.271, 18.471]]}, "structure_after_r2SCAN": {"cell_angstrom": [10.5, 10.5, 30.0], "elements": "O O Si O O O O Si Si O O Si O O O Si O O Si Si Si O O Si O O O Si O O Si Si O O O O O Si Si O O O Si Si O O Si O O Si O O O O O O O O O Si O Si Si O O O O Si Si O O Si O Hf O Hf O Hf Hf O O Hf Hf O O O O Hf O O O O O O O Hf O Hf O Hf O Hf O O Hf O O Hf O O O Hf O Hf O O O O O Hf O O O Hf O O O O Hf Hf O Hf Hf Hf O O O Hf O O O O O Hf Sn O O Sn O O O O Sn O O Tc O Sn O O O O O Sn O O Tc O Sn O O", "tags": "011101000101001110010010000011001100010010101110111010100001101011110111112211121121222211222112111112122111222222221111121112121221121222211222111111111111111111111111111", "positions_angstrom": [[2.293, 9.936, 7.179], [6.773, 0.149, 10.603], [4.971, 7.615, 11.868], [2.75, 5.488, 10.704], [10.026, 10.475, 7.384], [9.571, 6.225, 12.15], [7.614, 9.796, 6.075], [3.198, 8.731, 6.584], [0.568, 2.601, 8.652], [4.175, 1.083, 12.264], [9.346, 1.275, 5.287], [3.593, 10.43, 11.281], [1.461, 1.271, 8.66], [9.196, 4.045, 5.419], [5.977, 3.034, 11.706], [6.653, 6.438, 9.726], [5.261, 6.928, 10.423], [6.15, 9.936, 8.231], [1.002, 10.329, 8.078], [7.204, 4.07, 11.73], [3.392, 6.002, 7.461], [3.493, 7.612, 7.737], [9.702, 4.692, 14.738], [0.441, 7.893, 5.784], [5.853, 1.203, 6.269], [0.282, 7.858, 7.426], [1.754, 5.787, 7.527], [6.083, 5.442, 6.726], [7.748, 7.646, 9.971], [4.216, 0.311, 9.817], [0.398, 6.431, 8.236], [9.341, 2.633, 6.208], [7.166, 5.044, 10.422], [3.642, 3.099, 10.682], [2.081, 8.043, 5.512], [0.166, 2.857, 7.11], [4.703, 9.292, 6.103], [2.992, 4.231, 9.736], [6.062, 10.117, 6.614], [10.09, 9.16, 5.203], [6.406, 7.963, 12.53], [6.029, 2.026, 8.73], [2.576, 6.048, 12.2], [9.2, 10.286, 5.979], [0.811, 9.454, 9.414], [1.566, 3.735, 9.206], [0.507, 10.0, 10.897], [9.614, 5.577, 7.64], [9.924, 0.676, 11.107], [4.455, 2.672, 12.02], [9.8, 2.694, 9.627], [6.267, 6.156, 8.169], [4.009, 6.61, 12.707], [4.55, 5.86, 6.259], [1.963, 10.384, 11.492], [10.116, 6.56, 5.272], [7.469, 5.895, 5.953], [5.995, 3.833, 6.73], [8.076, 2.392, 7.188], [5.788, 0.522, 9.38], [8.553, 7.768, 14.711], [9.087, 5.544, 6.064], [9.76, 2.305, 11.194], [3.85, 4.76, 8.43], [10.054, 8.715, 11.409], [1.534, 7.28, 12.006], [4.137, 8.986, 11.699], [0.08, 7.143, 11.323], [6.465, 2.39, 7.212], [8.472, 3.049, 11.783], [0.261, 6.592, 9.812], [6.77, 5.044, 17.354], [6.482, 4.939, 20.594], [8.094, 0.864, 19.848], [4.739, 0.845, 22.134], [8.231, 2.107, 23.712], [8.059, 1.194, 15.242], [1.4, 6.034, 19.937], [3.731, 2.612, 15.228], [6.477, 3.258, 24.141], [2.932, 10.028, 20.346], [8.102, 6.029, 20.108], [9.977, 4.692, 22.61], [0.98, 4.771, 18.406], [4.738, 6.095, 22.128], [9.984, 0.816, 24.087], [1.227, 0.85, 22.129], [4.733, 7.354, 23.71], [9.289, 7.728, 20.0], [10.387, 10.116, 15.32], [9.986, 8.508, 24.139], [8.234, 8.823, 22.326], [4.736, 8.822, 22.321], [3.247, 2.082, 19.925], [4.08, 3.335, 13.446], [4.732, 2.107, 23.712], [9.942, 10.385, 20.39], [9.649, 3.46, 18.829], [4.141, 10.535, 18.16], [8.489, 9.805, 14.804], [5.299, 1.428, 15.919], [1.228, 2.107, 23.711], [7.15, 4.96, 13.094], [1.228, 3.574, 22.32], [1.23, 7.358, 23.706], [7.026, 6.459, 16.602], [8.242, 10.051, 12.94], [4.858, 5.99, 19.892], [6.487, 0.816, 24.084], [4.731, 3.569, 22.318], [2.98, 6.065, 24.072], [9.984, 9.944, 22.613], [8.226, 6.1, 22.129], [2.979, 4.688, 22.607], [8.228, 3.573, 22.322], [1.222, 6.098, 22.126], [6.62, 7.278, 19.439], [6.828, 3.794, 16.377], [8.138, 4.927, 18.365], [1.3, 0.815, 19.912], [3.55, 3.458, 16.993], [2.981, 8.505, 24.138], [8.908, 1.841, 17.88], [4.796, 0.833, 19.826], [9.975, 5.126, 20.429], [6.482, 6.065, 24.086], [1.602, 1.601, 17.782], [6.481, 8.506, 24.143], [2.994, 8.719, 18.595], [6.486, 9.94, 22.615], [8.239, 0.849, 22.131], [2.463, 3.347, 18.556], [4.524, 10.007, 16.193], [6.48, 4.692, 22.612], [5.386, 5.149, 18.198], [9.978, 3.259, 24.139], [2.981, 0.816, 24.08], [8.232, 7.355, 23.714], [2.98, 3.256, 24.138], [2.63, 6.847, 17.45], [8.242, 9.558, 18.414], [1.233, 8.824, 22.316], [9.977, 6.066, 24.082], [2.984, 9.94, 22.613], [7.11, 1.878, 16.752], [0.611, 10.002, 18.289], [3.044, 4.78, 20.224], [0.618, 3.755, 13.803], [1.55, 2.557, 15.09], [8.505, 2.723, 20.182], [4.202, 8.273, 15.056], [1.592, 7.189, 14.887], [7.65, 9.066, 11.384], [6.459, 10.3, 20.531], [0.691, 2.652, 19.832], [3.034, 7.082, 15.726], [1.082, 7.915, 19.286], [8.563, 6.064, 13.857], [6.66, 9.536, 16.173], [3.148, 0.651, 15.143], [9.756, 7.76, 17.302], [0.494, 2.761, 12.142], [6.372, 1.543, 18.686], [6.739, 8.144, 17.585], [3.325, 7.259, 19.98], [1.972, 5.017, 13.26], [9.905, 8.726, 18.657], [3.69, 5.584, 15.338], [1.372, 0.533, 16.078], [2.474, 9.314, 16.682], [4.781, 8.251, 17.687]]}, "run_times": ["melt and quench of 2 cells with the learned potential PET-MAD, 64 runs (171 atoms): 4,347 to 7,940 s each on 4 vCPUs (AMD EPYC).", "r²SCAN relaxation, 126 runs (171 atoms): 133 to 1,594 s each on 16 vCPUs (AMD EPYC, Intel Xeon).", "HSE06 single point, 4 runs (171 atoms): 742 to 1,314 s each on 16 vCPUs (AMD EPYC)."]}